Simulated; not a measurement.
{"material": "amorphous B₈₀H₂₀ at 1.748 g/cm³", "family": "covalent amorphous films", "design": {"base": "B", "second": "H", "second_percent": 20, "third": null, "third_percent": 0, "fourth": null, "fourth_percent": 0, "packing": 79}, "nominal_atomic_percent": {"B": 80.0, "H": 20.0}, "method": "One cell of this glass, which learned potentials quenched from the melt and DFT then relaxed. One cell's values scatter about the glass's. Springs hindered gas molecules from forming while it was hot, and where there is Si they also hinder any O from bonding to C or H. The density is an input. So fast a quench leaves far more dangling bonds than a real film has, and the composition may really crystallise or unmix. VASP then calculated the cells in r²SCAN+rVV10 at one k-point, without spin. A cell counts as relaxed if no force is over 0.15 eV/Å. A learned potential proposes how the ions follow a strain or a field, and directions in which it slides are pinned. That can leave one cell's modulus a fifth too high. The moduli are Voigt's averages, an upper bound. Neighbours are counted within 0.4 Å of the sum of their covalent radii but not across four-membered rings, and their means are over the atoms other than hydrogen. The mean bond length averages each kind of bond's median, and leaves out bonds to hydrogen. The formation energy is from the elements' crystals and molecules, whose runs had their own cutoff and k-meshes, with no correction. The electrons' responses are plain r²SCAN's. The spectrum is of independent electrons on a finer mesh, with the empty bands raised by HSE06's shift. The index is at 633 nm, from ε∞ in a finite field, with that spectrum's dispersion. A defect's absorption can pull a cell's index below √ε∞.", "check_against_measurements": {"summary": "Against measurements on deposited films, at their measured densities, this method's mean error, and its root-mean-square error in a change, were: Young's modulus 15% high and 31% (9 cases, and 4 with no value); index 31% high and 76% (10 cases, and 7 with no value); dielectric constant κ 4% low and 23% (13 cases, and 1 with no value). Over amorphous materials of all sorts, they were 1% high and 2% for 50 bond lengths, and 1% high and 13% for 53 coordination numbers. The index did no better than predicting no change. No formation energy or thermal conductivity was compared.", "properties": {"Young's modulus": {"bar": "missed, with an error in a change of 31%, against a bar of 22% and 143% for predicting no change", "least_change_taken_as_resolved": "37%"}, "dielectric constant κ": {"bar": "missed, with an error in a change of 23%, against a bar of 15% and 40% for predicting no change", "least_change_taken_as_resolved": "27%"}, "mean bond length": {"bar": "missed, with an error in a change of 2.7% among films, against a bar of 2% and 22% for predicting no change", "least_change_taken_as_resolved": "4%"}, "mean coordination number": {"bar": "missed, with an error in a change of 13% (15% among films), against a bar of 10% and 69% for predicting no change", "least_change_taken_as_resolved": "17%"}}, "failed": {"refractive index": "an error in a change of 76%, against a bar of 3.5% and 18% for predicting no change"}}, "caution": "Some of these results are doubtful; see the notes after them.", "atoms_in_the_cell": {"B": 91, "H": 23}, "density_g_per_cm3": 1.748, "youngs_modulus_gpa": 140.37, "mean_coordination": 5.802, "mean_bond_length_angstrom": 1.797, "formation_energy_ev_per_atom": 0.188, "pressure_gpa": -5.573, "bulk_modulus_gpa": 71.054, "shear_modulus_gpa": 59.949, "failures": [], "structure_from_the_learned_potential": {"cubic_cell_side_angstrom": 9.853, "positions_angstrom": {"B": [[2.907, 3.055, 3.014], [9.067, 7.586, 7.482], [2.393, 1.741, 0.253], [7.049, 0.196, 3.198], [0.755, 4.862, 0.903], [2.994, 7.971, 3.46], [3.139, 8.331, 0.57], [0.686, 7.543, 8.399], [7.305, 7.3, 0.953], [4.43, 3.34, 3.761], [2.03, 7.29, 7.093], [5.692, 1.18, 8.031], [6.905, 5.884, 6.344], [0.194, 4.71, 4.02], [5.967, 3.071, 2.809], [0.265, 4.909, 7.153], [2.87, 4.631, 5.461], [2.859, 6.527, 0.891], [9.07, 5.121, 9.847], [3.486, 1.955, 4.49], [7.61, 0.792, 5.867], [1.43, 5.898, 8.137], [3.208, 9.179, 2.174], [1.844, 3.597, 0.307], [5.707, 9.321, 7.605], [6.276, 5.236, 4.929], [6.876, 9.058, 6.32], [0.873, 2.265, 9.375], [1.809, 2.173, 4.031], [7.155, 1.695, 2.34], [9.474, 6.033, 8.362], [1.762, 3.952, 4.167], [1.538, 7.7, 0.385], [0.971, 0.499, 4.108], [1.208, 7.027, 5.477], [0.172, 8.894, 0.279], [0.831, 0.737, 0.443], [3.062, 2.87, 1.342], [3.283, 4.815, 3.636], [1.729, 9.311, 1.228], [6.149, 4.432, 1.742], [1.61, 9.077, 3.031], [0.011, 6.49, 4.056], [9.801, 3.51, 0.385], [6.921, 6.465, 3.833], [7.806, 7.586, 6.33], [1.357, 6.379, 1.759], [5.14, 9.129, 5.931], [4.505, 3.667, 1.734], [3.533, 4.237, 0.249], [1.424, 7.298, 3.379], [3.814, 7.538, 1.973], [4.711, 0.918, 5.245], [0.592, 8.046, 1.928], [6.54, 0.428, 1.476], [9.83, 2.061, 3.781], [6.893, 2.014, 6.989], [7.083, 4.517, 3.437], [7.228, 0.397, 7.584], [8.527, 8.913, 3.029], [9.703, 5.409, 2.462], [7.491, 4.657, 0.653], [6.316, 1.951, 5.332], [8.856, 3.877, 3.164], [3.937, 3.274, 5.673], [4.587, 4.669, 4.857], [9.354, 7.28, 5.683], [6.04, 3.516, 4.551], [5.157, 1.976, 6.598], [8.779, 8.209, 1.318], [1.78, 5.644, 6.368], [8.61, 6.025, 6.755], [6.277, 0.097, 4.846], [2.165, 5.286, 9.623], [0.646, 8.342, 6.585], [7.572, 3.381, 2.077], [2.84, 6.296, 2.732], [6.224, 7.376, 2.411], [9.359, 1.828, 0.55], [8.367, 7.53, 4.266], [7.194, 8.763, 1.9], [2.305, 2.886, 5.541], [0.135, 5.596, 5.572], [0.489, 9.744, 5.671], [9.166, 1.023, 5.022], [8.505, 6.061, 1.378], [4.396, 0.468, 6.981], [8.935, 2.284, 2.233], [8.701, 0.799, 3.328], [6.962, 8.333, 3.654], [6.899, 5.885, 2.083]], "H": [[8.353, 1.513, 0.003], [3.948, 0.243, 2.313], [0.702, 2.096, 8.211], [6.817, 7.221, 9.728], [3.178, 1.305, 9.33], [5.44, 1.636, 9.093], [6.074, 6.052, 7.178], [6.893, 4.675, 9.458], [8.09, 0.158, 8.371], [3.125, 7.707, 7.232], [3.268, 0.412, 7.346], [5.627, 0.483, 0.741], [4.639, 8.098, 5.668], [7.455, 3.014, 7.319], [0.1, 3.748, 7.302], [4.314, 4.187, 9.204], [5.526, 8.444, 8.385], [3.744, 8.709, 9.483], [4.5, 3.073, 6.856], [5.071, 7.546, 1.93], [3.578, 8.077, 4.469], [1.757, 2.503, 6.526], [9.455, 2.291, 5.129]]}}, "structure_relaxed_by_dft": {"cubic_cell_side_angstrom": 9.853, "positions_angstrom": {"B": [[2.874, 3.068, 2.988], [8.957, 7.357, 7.54], [2.309, 1.717, 0.246], [7.048, 0.163, 3.203], [0.772, 4.867, 0.938], [3.057, 7.914, 3.415], [3.16, 8.276, 0.509], [0.679, 7.467, 8.378], [7.3, 7.229, 0.973], [4.374, 3.371, 3.736], [1.968, 7.256, 7.067], [5.659, 1.371, 8.041], [7.035, 5.296, 6.447], [0.148, 4.671, 3.99], [5.849, 3.012, 2.68], [0.324, 4.805, 7.156], [2.83, 4.638, 5.446], [2.875, 6.465, 0.865], [9.086, 5.086, 0.03], [3.418, 1.919, 4.463], [7.56, 1.023, 5.837], [1.463, 5.845, 8.129], [3.26, 9.12, 2.123], [1.806, 3.542, 0.339], [5.764, 9.499, 7.657], [6.202, 5.247, 4.944], [6.903, 9.313, 6.325], [0.831, 2.243, 9.37], [1.765, 2.16, 3.989], [7.098, 1.691, 2.416], [9.487, 5.887, 8.369], [1.704, 3.931, 4.143], [1.537, 7.673, 0.323], [1.389, 0.406, 4.259], [1.112, 6.99, 5.491], [0.209, 8.887, 0.292], [0.806, 0.73, 0.452], [3.122, 2.89, 1.325], [3.205, 4.805, 3.617], [1.767, 9.334, 1.178], [6.211, 4.424, 1.712], [1.694, 9.046, 3.007], [9.846, 6.477, 4.112], [9.804, 3.473, 0.485], [6.789, 6.503, 3.87], [8.055, 8.133, 6.423], [1.373, 6.371, 1.72], [5.169, 9.222, 5.988], [4.612, 3.608, 1.516], [3.611, 4.349, 0.278], [1.447, 7.27, 3.339], [3.868, 7.481, 1.925], [4.66, 0.969, 5.274], [0.606, 8.037, 1.878], [6.61, 0.43, 1.447], [9.813, 2.008, 3.834], [6.812, 2.224, 6.946], [7.059, 4.599, 3.413], [7.23, 0.656, 7.588], [8.498, 8.879, 3.093], [9.705, 5.545, 2.487], [7.536, 4.587, 0.561], [6.214, 2.049, 5.298], [8.775, 3.847, 3.243], [3.882, 3.275, 5.649], [4.509, 4.685, 4.809], [9.211, 7.093, 5.693], [5.971, 3.565, 4.492], [5.081, 2.09, 6.591], [8.772, 8.183, 1.357], [1.772, 5.625, 6.368], [8.656, 5.703, 6.768], [6.23, 0.247, 4.865], [2.166, 5.206, 9.584], [0.566, 8.312, 6.564], [7.541, 3.363, 2.139], [2.85, 6.257, 2.704], [6.135, 7.359, 2.387], [9.348, 1.813, 0.613], [8.317, 7.534, 4.272], [7.166, 8.721, 1.927], [2.262, 2.91, 5.523], [0.141, 5.503, 5.587], [0.573, 9.799, 5.662], [9.125, 1.026, 5.109], [8.537, 6.109, 1.378], [4.385, 0.554, 7.031], [8.902, 2.25, 2.294], [8.63, 0.809, 3.411], [6.901, 8.293, 3.648], [6.931, 5.9, 2.145]], "H": [[8.32, 1.544, 0.069], [4.005, 0.19, 2.241], [0.58, 2.1, 8.219], [6.823, 7.148, 9.737], [3.207, 1.326, 9.416], [5.404, 1.846, 9.099], [6.248, 5.378, 7.365], [6.811, 4.657, 9.453], [8.136, 0.453, 8.327], [3.039, 7.755, 7.159], [3.267, 0.455, 7.433], [5.866, 0.456, 0.532], [4.712, 8.161, 5.752], [7.339, 3.268, 7.242], [0.246, 3.64, 7.278], [4.342, 4.328, 9.174], [5.66, 8.627, 8.457], [3.811, 8.668, 9.455], [4.432, 3.177, 6.849], [5.098, 7.448, 1.627], [3.627, 8.023, 4.436], [1.724, 2.454, 6.479], [9.569, 2.247, 5.178]]}}, "notes_on_the_results": {"known_limit": "A later test found that the cells of amorphous B₈₀H₂₀ at 1.748 g/cm³ (a packing of 79) have partly unmixed. On average, B is 95% of the atoms in a cell's richer half and 61% in the other, where a random mix would give about 86% and 74%. The means over the cells may therefore depend on their size, and needn't be a uniform film's. "}, "run_times": ["melt and quenches on learned NEPs in LAMMPS, and an anneal on PET-MAD-S 1.6, 6 runs (114 to 116 atoms): 6,352 to 8,130 s each on 4 vCPUs (AMD EPYC).", "r²SCAN+rVV10 relaxation in VASP, 6 runs (114 to 116 atoms): 418 to 816 s each on 16 vCPUs (AMD EPYC, Intel Xeon).", "r²SCAN response to a field in VASP, 3 runs (114 to 116 atoms): 447 to 740 s each on 16 vCPUs (AMD EPYC, Intel Xeon).", "r²SCAN+rVV10 force constants in VASP, 3 runs (114 to 116 atoms): 495 to 791 s each on 16 vCPUs (AMD EPYC).", "r²SCAN+rVV10 elastic constants in VASP, 6 runs (114 to 116 atoms): 442 to 1,382 s each on 16 vCPUs (AMD EPYC, Intel Xeon).", "HSE06 levels in VASP, 4 runs (114 to 116 atoms): 47 to 58 s each on 16 vCPUs (AMD EPYC, Intel Xeon).", "r²SCAN optical spectrum in VASP, 4 runs (114 to 116 atoms): 200 to 359 s each on 16 vCPUs (AMD EPYC, Intel Xeon).", "r²SCAN response to a field in VASP, with no result: 58 s on 16 vCPUs (Intel Xeon)."]}